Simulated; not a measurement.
{"formula": "Y8IrZn2", "space_group": "C2/m", "property": "orbital make-up of the electronic states", "method": {"name": "r²SCAN, with Löwdin's projections of the states", "program": "our DFT code", "known_error": "In our tests on 61 crystals, our DFT code and VASP agreed within 0.05 eV on a centre and 1 point on a share nine times in ten, but another choice of orbitals often changes a share by 10 to 60% of itself, and typically moves a centre by 0.1 eV, or by 0.3 for an early metal's d and 0.7 for a metal's p."}, "notes": ["Our DFT code projects the states on free atoms' orbitals, made orthogonal by Löwdin's method, and our own script averages over energy, so counts and shares are approximate.", "A shell's centre is the mean energy of the middle 80% of its filled states, over all its element's atoms, and its marks are the means around their 10% and 90% points. Its count includes its share of the bonds, so a formally empty shell has one too.", "In our tests against measurement (in arXiv:1505.05245 and arXiv:2007.11150), r²SCAN put the d states of Zn and Cd 1.6 to 3.2 eV too high.", "Energies are from the Fermi level, and states are counted down to −12 eV, or −17 for Y 4d and Zn 3d. A shell may have gaps between its marks, so its centre is a mean and needn't be a level. Weight in a distant band can pull a mark far out, and the centre too.", "Densities of states are of both spins, and are converged to about 5%, except beside narrow peaks and in dips. Those at the Fermi level are averaged over about 0.1 eV, so beside a steep edge they take in its tail.", "The rest of the states lies in shells that aren't named, such as most elements' outer s, or in no orbital, as between the atoms. Most metals' empty p shells aren't projected on, so their neighbours' counts and shares take in part of that weight.", "The d shell of Y is wide enough to take in part of the neighbours' states, so its weight in the filled states and at the Fermi level can be too high.", "These states are calculated without spin–orbit coupling, which would split Ir 5d."], "caution": "The crystal's structure or ground state is in some doubt; see the notes after the results.", "values": {"filled_shells": {"Y 4d": {"electrons_per_atom": 2.2, "centre_eV": -1.5, "lower_mark_eV": -3.6, "upper_mark_eV": -0.3}, "Ir 5d": {"electrons_per_atom": 8.0, "centre_eV": -2.9, "lower_mark_eV": -3.2, "upper_mark_eV": -2.1}, "Zn 3d": {"electrons_per_atom": 9.9, "centre_eV": -7.28, "lower_mark_eV": -7.4, "upper_mark_eV": -7.2}}, "states_at_the_fermi_level_per_eV_per_atom": 0.54, "mean_states_per_eV_per_atom_in_ranges_from_the_fermi_level": {"−1.5 to 0 eV": 0.81, "−0.3 to 0 eV": 0.61, "0 to 0.3 eV": 0.81, "0 to 1.5 eV": 1.19}, "shares_at_the_fermi_level_percent": {"Y 4d": 81, "Ir 5d": 3, "the rest": 15}, "states_at_the_fermi_level_per_eV_per_atom_of_its_element": {"Y 4d": 0.6, "Ir 5d": 0.2, "Zn 3d": 0.012}}, "structure": {"cell": {"a": 17.658, "b": 5.122, "c": 6.721, "beta": 105.14}, "sites": [["Y", "4i", 0.0878, 0, 0.4337], ["Y", "4i", 0.1598, 0, 0.9681], ["Y", "4i", 0.2979, 0, 0.676], ["Y", "4i", 0.4705, 0, 0.2095], ["Ir", "2a", 0, 0, 0], ["Zn", "4i", 0.3114, 0, 0.2675]], "relaxed_in": "r²SCAN", "starting_structure": "a calculated one from the Alexandria database"}, "ground_state": {"method": "r²SCAN", "program": "our DFT code", "energy_above_hull_meV_per_atom": 49, "magnetic_order": "ferromagnetic", "kind_of_order_is_decided_in_this_method": false}, "notes_on_the_results": {"notes": ["Within 1.5 eV of the Fermi level the density of states, per eV and atom and averaged over about 0.1 eV, is highest (1.56) at +1.40 eV. Within 1.5 eV of the Fermi level it is lowest (0.54) at the Fermi level.", "The remaining notes are on the crystal's structure and ground state.", "The magnetic order is undecided, since the lowest states are too close to rank with confidence. DFT often gives a metal weak moments that the real one lacks, so this one's may not be real."]}, "run_times": {"this_property": ["Our DFT code, r²SCAN single point with density of states (11 atoms, 294 k-points, 1,960-point k-mesh for the density of states, spin-polarised): 2.3 min on 16 vCPUs (AMD EPYC)."]}}